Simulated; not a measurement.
{"series": "Responses to fields and strains: Fluorite oxides with 3 Sc on cation sites and 3 V on cation sites, in a cell of 32 formula units, stress-free", "what_changes": "the host", "about": "These values are gathered from the members' own records, and the series may have further members that aren't given here. A pair of members is compared in the methods that have both. The methods disagree on it if two put it in opposite orders, each by more than any stated margin, and it's otherwise too close to tell if one is within that margin. Signs are counted likewise. A percentage is null where the mean size is within the margin. Agreement between methods doesn't show that they're right.", "quantities": [{"quantity": "the polar phase's mean static permittivity", "methods_and_checks": ["DFT, for one domain at 0 K, from structures that the learned potential PET-MAD proposed. Each functional has its own relaxations. Against measurements, the static permittivity of stress-free cells in r²SCAN+rVV10 had errors of −31 to +145% (8 values) in HfO2 and its alloys and −11 to +27% (6 values) in ZrO2 and its alloys."], "members": [{"member": "Hf0.5Zr0.5O2", "r²SCAN+rVV10": 32.0, "r²SCAN": 30.1, "PBEsol": 32.3, "LDA": 36.5, "HSE06": 28.4}, {"member": "HfO2", "r²SCAN+rVV10": 29.6, "r²SCAN": 28.4, "PBEsol": 30.0, "LDA": 32.1, "HSE06": 26.7}, {"member": "ZrO2", "note": "Its own record lists a doubt. The polar phase's ions don't respond linearly to fields of ±1 MV/cm in r²SCAN+rVV10, so its linear values may hold only for much smaller ones.", "r²SCAN+rVV10": 33.3, "r²SCAN": 32.4, "PBEsol": 32.8, "LDA": 32.8, "HSE06": 30.8}], "agreement": {"margin": 0.3, "all methods": {"on_each_member's_sign": {"agree": 3, "disagree": 0}, "on_each_pair's_order": {"agree": 2, "disagree": 1}}, "r²SCAN against r²SCAN+rVV10": {"on_each_member's_sign": {"agree": 3, "disagree": 0}, "on_each_pair's_order": {"agree": 3, "disagree": 0}, "mean_difference": -1.33, "mean_absolute_difference_as_percent_of_the_mean_size": 4.2, "mean_absolute_difference_in_changes_between_members_as_percent_of_their_mean_size": 27.0}, "PBEsol against r²SCAN+rVV10": {"on_each_member's_sign": {"agree": 3, "disagree": 0}, "on_each_pair's_order": {"agree": 3, "disagree": 0}, "mean_difference": 0.0667, "mean_absolute_difference_as_percent_of_the_mean_size": 1.3, "mean_absolute_difference_in_changes_between_members_as_percent_of_their_mean_size": 24.3}, "LDA against r²SCAN+rVV10": {"on_each_member's_sign": {"agree": 3, "disagree": 0}, "on_each_pair's_order": {"agree": 2, "disagree": 1}, "mean_difference": 2.17, "mean_absolute_difference_as_percent_of_the_mean_size": 7.9, "mean_absolute_difference_in_changes_between_members_as_percent_of_their_mean_size": 135.1}, "HSE06 against r²SCAN+rVV10": {"on_each_member's_sign": {"agree": 3, "disagree": 0}, "on_each_pair's_order": {"agree": 3, "disagree": 0}, "mean_difference": -3.0, "mean_absolute_difference_as_percent_of_the_mean_size": 9.5, "mean_absolute_difference_in_changes_between_members_as_percent_of_their_mean_size": 29.7}}}, {"quantity": "the polar phase's e33, in C/m²", "methods_and_checks": ["DFT, for one domain at 0 K, from structures that the learned potential PET-MAD proposed. Each functional has its own relaxations. Signs are for an axis along the polarisation, as counted from the fluorite structure. This quantity wasn't checked against measurements in HfO2 or ZrO2."], "members": [{"member": "Hf0.5Zr0.5O2", "r²SCAN+rVV10": -1.38, "r²SCAN": -0.8, "PBEsol": -1.28, "LDA": -1.63, "HSE06": -0.68}, {"member": "HfO2", "r²SCAN+rVV10": -1.85, "r²SCAN": -0.87, "PBEsol": -1.5, "LDA": -1.33, "HSE06": -0.7}, {"member": "ZrO2", "note": "Its own record lists a doubt. The polar phase's ions don't respond linearly to fields of ±1 MV/cm in r²SCAN+rVV10, so its linear values may hold only for much smaller ones.", "r²SCAN+rVV10": -0.89, "r²SCAN": -0.63, "PBEsol": -1.02, "LDA": -3.17, "HSE06": -0.57}], "agreement": {"margin": 0.015, "all methods": {"on_each_member's_sign": {"agree": 3, "disagree": 0}, "on_each_pair's_order": {"agree": 0, "disagree": 3}}, "r²SCAN against r²SCAN+rVV10": {"on_each_member's_sign": {"agree": 3, "disagree": 0}, "on_each_pair's_order": {"agree": 3, "disagree": 0}, "mean_difference": 0.607, "mean_absolute_difference_as_percent_of_the_mean_size": 44.2, "mean_absolute_difference_in_changes_between_members_as_percent_of_their_mean_size": 75.0}, "PBEsol against r²SCAN+rVV10": {"on_each_member's_sign": {"agree": 3, "disagree": 0}, "on_each_pair's_order": {"agree": 3, "disagree": 0}, "mean_difference": 0.107, "mean_absolute_difference_as_percent_of_the_mean_size": 14.1, "mean_absolute_difference_in_changes_between_members_as_percent_of_their_mean_size": 50.0}, "LDA against r²SCAN+rVV10": {"on_each_member's_sign": {"agree": 3, "disagree": 0}, "on_each_pair's_order": {"agree": 0, "disagree": 3}, "mean_difference": -0.67, "mean_absolute_difference_as_percent_of_the_mean_size": 74.0, "mean_absolute_difference_in_changes_between_members_as_percent_of_their_mean_size": 291.7}, "HSE06 against r²SCAN+rVV10": {"on_each_member's_sign": {"agree": 3, "disagree": 0}, "on_each_pair's_order": {"agree": 3, "disagree": 0}, "mean_difference": 0.723, "mean_absolute_difference_as_percent_of_the_mean_size": 52.7, "mean_absolute_difference_in_changes_between_members_as_percent_of_their_mean_size": 86.5}}}, {"quantity": "the polar phase's d33 with its plane clamped, in pm/V", "methods_and_checks": ["DFT, for one domain at 0 K, from structures that the learned potential PET-MAD proposed. Each functional has its own relaxations. Signs are for an axis along the polarisation, as counted from the fluorite structure. This quantity wasn't checked against measurements in HfO2 or ZrO2."], "members": [{"member": "Hf0.5Zr0.5O2", "note": "Its own record lists a doubt. The polar phase's softest strain has a modulus of 22 GPa in r²SCAN+rVV10, 32 GPa in r²SCAN, 15 GPa in PBEsol, 35 GPa in LDA and 32 GPa in HSE06, so the constants d that involve it are uncertain.", "r²SCAN+rVV10": -4.04, "r²SCAN": -2.36, "PBEsol": -3.96, "LDA": -4.73, "HSE06": -2.0}, {"member": "HfO2", "note": "Its own record lists a doubt. The polar phase's softest strain has a modulus of 23 GPa in r²SCAN+rVV10, 39 GPa in r²SCAN, 22 GPa in PBEsol, 32 GPa in LDA and 38 GPa in HSE06, so the constants d that involve it are uncertain.", "r²SCAN+rVV10": -5.58, "r²SCAN": -2.4, "PBEsol": -4.54, "LDA": -3.55, "HSE06": -1.93}, {"member": "ZrO2", "note": "Its own record lists a doubt. The polar phase's ions don't respond linearly to fields of ±1 MV/cm in r²SCAN+rVV10, so its linear values may hold only for much smaller ones.", "r²SCAN+rVV10": -2.55, "r²SCAN": -2.02, "PBEsol": -3.13, "LDA": -12.63, "HSE06": -1.78}], "agreement": {"margin": 0.05, "all methods": {"on_each_member's_sign": {"agree": 3, "disagree": 0}, "on_each_pair's_order": {"agree": 0, "disagree": 3}}, "r²SCAN against r²SCAN+rVV10": {"on_each_member's_sign": {"agree": 3, "disagree": 0}, "on_each_pair's_order": {"agree": 2, "disagree": 0, "too_close_to_tell": 1}, "mean_difference": 1.8, "mean_absolute_difference_as_percent_of_the_mean_size": 44.3, "mean_absolute_difference_in_changes_between_members_as_percent_of_their_mean_size": 87.5}, "PBEsol against r²SCAN+rVV10": {"on_each_member's_sign": {"agree": 3, "disagree": 0}, "on_each_pair's_order": {"agree": 3, "disagree": 0}, "mean_difference": 0.18, "mean_absolute_difference_as_percent_of_the_mean_size": 14.0, "mean_absolute_difference_in_changes_between_members_as_percent_of_their_mean_size": 53.5}, "LDA against r²SCAN+rVV10": {"on_each_member's_sign": {"agree": 3, "disagree": 0}, "on_each_pair's_order": {"agree": 0, "disagree": 3}, "mean_difference": -2.91, "mean_absolute_difference_as_percent_of_the_mean_size": 105.2, "mean_absolute_difference_in_changes_between_members_as_percent_of_their_mean_size": 399.7}, "HSE06 against r²SCAN+rVV10": {"on_each_member's_sign": {"agree": 3, "disagree": 0}, "on_each_pair's_order": {"agree": 2, "disagree": 1}, "mean_difference": 2.15, "mean_absolute_difference_as_percent_of_the_mean_size": 53.1, "mean_absolute_difference_in_changes_between_members_as_percent_of_their_mean_size": 95.0}}}, {"quantity": "the tetragonal phase's mean static permittivity", "methods_and_checks": ["DFT, for one domain at 0 K, from structures that the learned potential PET-MAD proposed. Each functional has its own relaxations. Against measurements, the static permittivity of stress-free cells in r²SCAN+rVV10 had errors of −31 to +145% (8 values) in HfO2 and its alloys and −11 to +27% (6 values) in ZrO2 and its alloys."], "members": [{"member": "Hf0.5Zr0.5O2", "note": "In r²SCAN+rVV10, r²SCAN, PBEsol and HSE06 the tetragonal cell has distorted with the cell's own period, and only 69 to 77% of the Hf and Zr that could have eight bonds keep them. That can halve its permittivity.", "r²SCAN+rVV10": 38.3, "PBEsol": 41.7, "LDA": 37.6, "HSE06": 41.1}, {"member": "HfO2", "note": "In every method the tetragonal cell has distorted with the cell's own period, and only 54 to 69% of the Hf and Zr that could have eight bonds keep them. That can halve its permittivity. In r²SCAN+rVV10 the tetragonal cell would deform if it were wholly free, so its permittivity is only that of a held cell. The other methods weren't tested for that. The tetragonal phase's ions don't respond linearly to fields of ±1 MV/cm in r²SCAN+rVV10, so its linear values may hold only for much smaller ones.", "PBEsol": 44.9, "LDA": 43.3, "HSE06": 38.7}, {"member": "ZrO2", "note": "In HSE06 the tetragonal cell has distorted with the cell's own period, and only 77% of the Hf and Zr that could have eight bonds keep them. That can halve its permittivity. The other methods are in a less distorted form. In r²SCAN+rVV10 the tetragonal cell would deform if it were wholly free, so its permittivity is only that of a held cell. The other methods weren't tested for that.", "PBEsol": 51.8, "LDA": 38.9, "HSE06": 40.6}]}, {"quantity": "the monoclinic phase's mean static permittivity", "methods_and_checks": ["DFT, for one domain at 0 K, from structures that the learned potential PET-MAD proposed. Each functional has its own relaxations. Against measurements, the static permittivity of stress-free cells in r²SCAN+rVV10 had errors of −31 to +145% (8 values) in HfO2 and its alloys and −11 to +27% (6 values) in ZrO2 and its alloys."], "members": [{"member": "Hf0.5Zr0.5O2", "r²SCAN+rVV10": 22.2, "r²SCAN": 22.2, "PBEsol": 23.6, "LDA": 22.8, "HSE06": 21.3}, {"member": "HfO2", "r²SCAN+rVV10": 21.8, "r²SCAN": 21.7, "PBEsol": 26.6, "LDA": 22.0, "HSE06": 20.8}, {"member": "ZrO2", "r²SCAN+rVV10": 22.8, "r²SCAN": 22.9, "PBEsol": 24.0, "LDA": 23.5, "HSE06": 22.1}], "agreement": {"margin": 0.2, "all methods": {"on_each_member's_sign": {"agree": 3, "disagree": 0}, "on_each_pair's_order": {"agree": 1, "disagree": 2}}, "r²SCAN against r²SCAN+rVV10": {"on_each_member's_sign": {"agree": 3, "disagree": 0}, "on_each_pair's_order": {"agree": 3, "disagree": 0}, "mean_difference": 0.0, "mean_absolute_difference_as_percent_of_the_mean_size": 0.3, "mean_absolute_difference_in_changes_between_members_as_percent_of_their_mean_size": 20.0}, "PBEsol against r²SCAN+rVV10": {"on_each_member's_sign": {"agree": 3, "disagree": 0}, "on_each_pair's_order": {"agree": 1, "disagree": 2}, "mean_difference": 2.47, "mean_absolute_difference_as_percent_of_the_mean_size": 11.1, "mean_absolute_difference_in_changes_between_members_as_percent_of_their_mean_size": 360.0}, "LDA against r²SCAN+rVV10": {"on_each_member's_sign": {"agree": 3, "disagree": 0}, "on_each_pair's_order": {"agree": 3, "disagree": 0}, "mean_difference": 0.5, "mean_absolute_difference_as_percent_of_the_mean_size": 2.2, "mean_absolute_difference_in_changes_between_members_as_percent_of_their_mean_size": 50.0}, "HSE06 against r²SCAN+rVV10": {"on_each_member's_sign": {"agree": 3, "disagree": 0}, "on_each_pair's_order": {"agree": 3, "disagree": 0}, "mean_difference": -0.867, "mean_absolute_difference_as_percent_of_the_mean_size": 3.9, "mean_absolute_difference_in_changes_between_members_as_percent_of_their_mean_size": 30.0}}}]}